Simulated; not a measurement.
{"formula": "V6WMo", "space_group": "P4/mmm", "property": "magnetic ground state among collinear orders", "method": {"name": "r²SCAN", "program": "dft", "known_error": "On metals of V to Ni other than oxides and halides in our tests, it told rightly whether a magnet has a net moment or is an antiferromagnet in 82 of 96, made strong magnets' net moments 14% too large on average, and gave moments to 13 of 22 that have no magnetic order. Its competing phases and elements may have used any of our builds. Put on one zero, their energies agreed within 0.13 meV per atom in nine of ten, but about one magnetic run in fifty ended in another state."}, "notes": ["The moments are spins alone, and a site's is that within a sphere whose radius is about 0.4 of its atom's shortest bond.", "A label such as V1 counts that element's sites, in the structure's order.", "The values with spin–orbit coupling rest on a further run, with no atom moved and the spins started along c. All the others leave it out.", "Plain r²SCAN's moments in the antiferromagnetic metals that we tested were about right where the measured ones are large, but 1 to 2 μB too high where those are about 2 μB or less. Plain r²SCAN also gives moments, small or large, to many metals that have no magnetic order."], "caution": "Some of these results are doubtful; see the notes after them.", "structure": {"cell": {"a": 4.288, "c": 6.066}, "sites": [["V", "1a", 0, 0, 0], ["V", "1d", 0.5, 0.5, 0.5], ["V", "4i", 0, 0.5, 0.2489], ["W", "1b", 0, 0, 0.5], ["Mo", "1c", 0.5, 0.5, 0]], "relaxed_in": "r²SCAN", "starting_structure": "a calculated one from the Open Quantum Materials Database"}, "values": {"magnetic_order": "antiferromagnetic", "kind_of_order_is_decided_in_this_method": true, "net_moment_μB_per_formula_unit": 0.0, "site_moments_μB": {"V1": [0.9, -0.9], "V2": [0.95, -0.95], "V3": [0.32, -0.32]}, "with_spin_orbit": {"sizes_of_spin_moments_μB": {"V": {"from": 0.31, "to": 1.01}}}, "without_it_on_the_same_k_points": {"sizes_of_spin_moments_μB": {"V": {"from": 0.32, "to": 1.02}}}, "list_of_orders": [{"order": "the ground state's order (spins opposed in half of the V1–V2 pairs at 4.28 Å)", "energy_meV_per_magnetic_atom": -9.3}, {"order": "parallel spins (0.4 μB on V)", "energy_meV_per_magnetic_atom": 0}, {"order": "no moments", "energy_meV_per_magnetic_atom": 0.5}]}, "ground_state": {"method": "r²SCAN", "program": "dft", "energy_above_hull_meV_per_atom": 10}, "notes_on_the_results": {"notes": ["By their coarse meshes of k-points, the list's energies can be several meV off.", "Spins are opposed in half of the V1–V1 pairs at 4.29 Å and in half of the V1–V2 pairs at 4.29 Å. The spins form alternating (101) layers, 3.5 Å apart. DFT often gives a metal weak moments that the real one lacks, so this one's may not be real.", "This is the lowest state found from 14 collinear starts. The list's distances and energies, per magnetic atom, are from rougher runs with fewer k-points, on the structure relaxed from parallel spins. With the two compared states relaxed and with the full k-points, this state lies 13.5 meV per magnetic atom below parallel spins. The atoms that count as magnetic here are 1/3 of the V.", "In its magnetic order, a distortion strains the crystal by up to 1.0%, which is averaged out in the structure that is given."]}}